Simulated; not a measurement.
{"material": "amorphous SiO₂/largely crystalline HfO₂ with an oxide layer of 50% Al and 50% Ge", "family": "dipole layers between amorphous silica and largely crystalline hafnia", "design": {"dopant": "Ge", "codopant": "Al", "share": 50}, "added_cations_1e14_per_cm2": {"Al": 3.63, "Ge": 3.63}, "method": "Learned potentials made this structure. NEP89 quenched the two films, and PET-MAD relaxed them, and then, with every mass set to 25 u, melted the middle of the stack at 5000 K, held it at 3200 K for 4.5 ps, cooled it to 1400 K in 9 ps and then to 100 K, and relaxed it. r²SCAN at 500 eV (PAW, Γ point, dipole correction) then relaxed it for up to 12 steps, towards 0.12 eV/Å. Atoms tagged 0 stayed where the potentials put them, and those tagged 2 moved as one body. The undoped stacks' and crystalline oxides' values were calculated beforehand in the DFT code, with the same PAW files. A threshold shift is the vacuum step of a blank, which is the same stack with a layer of HfO₂, less this stack's.", "check_against_measurements": "This method missed its check: for six elements, differences between mean shifts were 0.32 V off, where 0.25 was allowed and predicting no change gives 0.44. That supports a large change's direction, and not its size. The other quantities are unchecked. Measured with Al alone, in other stacks: +40 mV for each 10¹⁴/cm² (Suarez-Segovia et al., IEEE Electron Device Letters), and +0.12 V for 0.56 nm of its oxide (Zheng et al., IEEE Transactions on Electron Devices, 2022). No measured shift was compared for Ge.", "limits": "There is no silicon channel, gate metal or fixed charge, and the layer was put at the interface by hand. The potentials have no explicit long-range electrostatics. PET-MAD's energies favour large dipoles more than r²SCAN's do, so it probably exaggerates differences between layers. The slab's free faces can set its gap. The melt's height is fixed by an assumed volume for each oxide, which the added thickness mostly repeats.", "note": "This is one small glass. Its step scatters from glass to glass by 0.6 to 1.2 V, depending on the layer, so only the mean of many is a prediction. A state's shares are as the DFT code divides it among the atoms, and another division would give other shares.", "zero_of_the_shifts": "The blank only adds HfO₂ to HfO₂, which should shift nothing, yet its vacuum step lies 0.26 ± 0.05 V from that of the stack with no layer, for an unknown cause. So the zero of these shifts is unsure by about that much, and those from the blank were mostly more negative than the measured ones.", "threshold_shift_of_all_cells_V": {"mean": 0.237, "standard_error": 0.084, "cells": 124, "mean_from_the_stack_with_no_layer": 0.502}, "r2SCAN": {"vacuum_step_hafnia_less_silica_eV": -0.55, "slab_gap_eV": 3.647, "highest_filled_state_shares": {"O": 0.95, "Si": 0.0, "Hf": 0.05, "Ge": 0.0, "Al": 0.0}, "lowest_empty_state_shares": {"O": 0.56, "Si": 0.02, "Hf": 0.21, "Ge": 0.18, "Al": 0.04}, "threshold_shift_V": -0.74, "largest_force_left_eV_per_angstrom": 0.108, "dopants": {"Al": {"effective_coordination_number": 4.06, "oxygen_bond_angstrom": 1.779, "share_of_its_oxygens_on_Si": 0.14, "share_of_its_oxygens_on_Hf": 0.71}, "Ge": {"effective_coordination_number": 4.25, "oxygen_bond_angstrom": 1.783, "share_of_its_oxygens_on_Si": 0.17, "share_of_its_oxygens_on_Hf": 0.72}}, "Si_O_Si_bridges": 42, "oxygens_on_one_Si": 12, "O_O_bonds": 0}, "structure_from_the_learned_potentials": {"cell_angstrom": [10.5, 10.5, 29.0], "elements": "O O O Si O Si Si Si Si O O O Si O O Si O O Si O Si O O Si O Si O Si O Si O O O O O Si O O Si O Si O O O O O O Si O O O O O O O Si O Si Si Si Si O Si O O O O O Si O O O O Hf O Hf Hf O O O O O O O O O Hf Hf O O O Hf O Hf O O O O Hf O Hf O O O Hf O Hf Hf O O O O Hf Hf Hf O Hf Hf O Hf O O O Hf Hf Hf O O O Hf O Hf O O O O O O O O Hf O O O O O O Ge O Al O O O O O Al O O Al Ge O Ge Al Ge O O", "tags": "1010011110010111110000110000100011111101010100100001000111101011010101002212212212222111212111222221221121112122122111121111221212211121211112221111111111111111111111", "positions_angstrom": [[1.656, 7.611, 10.555], [8.64, 5.703, 7.647], [2.05, 9.782, 9.274], [5.654, 4.928, 6.837], [6.681, 10.021, 8.946], [5.91, 0.902, 9.218], [0.16, 4.458, 11.857], [1.77, 7.155, 12.104], [1.427, 4.664, 9.355], [6.353, 4.644, 8.283], [8.553, 8.902, 7.528], [0.268, 0.149, 11.93], [1.719, 0.686, 8.628], [8.373, 9.583, 12.134], [7.682, 6.829, 12.318], [9.276, 0.234, 11.287], [4.772, 0.374, 10.292], [4.839, 9.291, 15.303], [2.967, 1.622, 6.058], [2.766, 3.223, 5.748], [8.082, 9.222, 9.026], [2.188, 3.916, 8.116], [7.917, 7.964, 10.023], [5.892, 8.989, 16.528], [8.873, 7.211, 5.499], [7.969, 4.474, 8.493], [9.904, 9.843, 5.487], [2.728, 4.519, 6.701], [9.139, 6.718, 14.372], [0.227, 0.651, 6.028], [0.451, 7.987, 6.869], [4.494, 1.259, 5.565], [8.784, 1.772, 11.443], [9.177, 10.217, 9.754], [8.09, 4.157, 10.078], [2.634, 8.317, 9.479], [1.658, 1.708, 9.941], [3.918, 9.701, 12.572], [8.563, 2.838, 6.106], [3.309, 2.029, 12.165], [8.208, 5.837, 6.076], [6.736, 1.977, 10.0], [2.876, 1.287, 7.653], [2.539, 4.141, 10.509], [8.455, 3.114, 7.719], [5.592, 3.574, 5.971], [9.227, 4.626, 12.595], [9.53, 8.482, 6.315], [0.432, 0.506, 7.644], [6.58, 5.996, 6.028], [1.726, 0.815, 5.366], [0.943, 5.797, 12.302], [4.114, 5.325, 6.962], [0.811, 6.047, 8.655], [7.326, 1.817, 5.69], [7.543, 8.241, 11.583], [9.712, 10.145, 14.464], [2.157, 2.672, 11.194], [4.707, 9.466, 11.133], [1.43, 6.865, 7.403], [7.62, 2.864, 10.978], [1.761, 5.754, 6.252], [8.342, 5.767, 13.365], [0.076, 4.353, 10.22], [8.563, 4.352, 5.42], [1.128, 8.288, 13.098], [5.712, 1.647, 7.804], [4.105, 8.388, 10.112], [5.797, 2.002, 6.233], [6.039, 8.78, 11.727], [2.737, 7.598, 8.033], [9.898, 2.016, 5.724], [8.219, 3.066, 21.82], [9.693, 10.065, 23.205], [6.991, 5.95, 16.887], [9.695, 3.065, 23.205], [1.856, 8.315, 22.102], [6.962, 8.297, 20.021], [0.489, 4.813, 23.572], [2.969, 6.565, 21.817], [5.546, 3.565, 15.137], [5.69, 6.567, 21.623], [8.548, 1.316, 23.633], [3.297, 4.815, 23.631], [8.217, 6.568, 21.821], [4.077, 4.873, 16.649], [7.91, 0.277, 14.836], [2.666, 9.392, 18.994], [0.488, 8.316, 23.575], [9.397, 4.949, 16.477], [5.689, 10.065, 21.624], [5.756, 9.776, 19.561], [2.316, 3.296, 18.083], [8.337, 4.809, 18.413], [0.442, 3.064, 21.617], [5.737, 1.315, 23.58], [2.971, 3.065, 21.817], [8.548, 8.317, 23.634], [4.443, 3.064, 23.207], [8.144, 1.004, 16.643], [7.106, 1.316, 22.109], [3.296, 1.316, 23.63], [6.931, 5.142, 19.778], [4.208, 8.436, 19.799], [7.108, 4.816, 22.107], [5.916, 10.364, 17.467], [5.631, 6.685, 19.452], [0.572, 3.212, 19.543], [0.44, 10.064, 21.618], [9.71, 4.782, 19.893], [0.44, 6.566, 21.618], [8.549, 4.818, 23.632], [6.681, 1.699, 17.937], [7.104, 8.317, 22.11], [1.858, 4.814, 22.102], [2.309, 0.574, 17.46], [0.339, 6.468, 19.532], [3.926, 7.796, 14.158], [4.685, 2.328, 17.717], [4.44, 10.065, 23.208], [1.681, 4.889, 19.936], [6.889, 1.068, 19.768], [8.294, 2.29, 14.482], [4.022, 0.946, 13.623], [1.857, 1.316, 22.101], [9.693, 6.566, 23.204], [9.175, 6.762, 18.371], [5.738, 4.815, 23.577], [3.328, 2.005, 15.288], [4.441, 6.564, 23.207], [5.692, 3.064, 21.623], [8.837, 7.021, 16.276], [0.471, 2.145, 15.824], [2.743, 8.487, 17.307], [3.295, 8.315, 23.629], [1.348, 8.231, 19.886], [0.488, 1.316, 23.573], [9.584, 2.873, 18.275], [2.468, 6.944, 15.112], [1.754, 1.523, 19.866], [9.272, 2.929, 16.205], [2.968, 10.066, 21.818], [8.217, 10.066, 21.821], [5.736, 8.315, 23.582], [5.322, 6.601, 14.698], [4.016, 0.471, 19.422], [7.291, 4.882, 14.267], [0.617, 9.898, 13.471], [3.322, 6.982, 12.472], [4.21, 3.185, 16.231], [1.557, 6.067, 17.761], [5.615, 7.95, 17.716], [4.135, 5.565, 19.246], [0.944, 3.081, 12.247], [0.063, 8.009, 16.396], [2.968, 5.0, 18.165], [6.017, 1.178, 13.997], [1.999, 0.08, 14.381], [1.847, 1.149, 15.843], [1.654, 7.378, 16.552], [7.314, 3.421, 17.274], [5.9, 5.292, 15.664], [6.795, 3.052, 13.901], [3.11, 1.74, 18.579], [6.726, 3.299, 12.21], [7.407, 8.84, 15.83]]}, "structure_after_r2SCAN": {"cell_angstrom": [10.5, 10.5, 29.0], "elements": "O O O Si O Si Si Si Si O O O Si O O Si O O Si O Si O O Si O Si O Si O Si O O O O O Si O O Si O Si O O O O O O Si O O O O O O O Si O Si Si Si Si O Si O O O O O Si O O O O Hf O Hf Hf O O O O O O O O O Hf Hf O O O Hf O Hf O O O O Hf O Hf O O O Hf O Hf Hf O O O O Hf Hf Hf O Hf Hf O Hf O O O Hf Hf Hf O O O Hf O Hf O O O O O O O O Hf O O O O O O Ge O Al O O O O O Al O O Al Ge O Ge Al Ge O O", "tags": "1010011110010111110000110000100011111101010100100001000111101011010101002212212212222111212111222221221121112122122111121111221212211121211112221111111111111111111111", "positions_angstrom": [[1.628, 7.635, 10.554], [8.64, 5.703, 7.647], [2.052, 9.784, 9.264], [5.654, 4.928, 6.837], [6.681, 10.021, 8.946], [5.913, 0.905, 9.212], [0.202, 4.501, 11.882], [1.75, 7.227, 12.122], [1.437, 4.669, 9.36], [6.353, 4.644, 8.283], [8.553, 8.902, 7.528], [0.272, 0.188, 11.881], [1.719, 0.686, 8.628], [8.39, 9.571, 12.079], [7.652, 6.829, 12.245], [9.271, 0.245, 11.267], [4.752, 0.387, 10.254], [4.8, 9.593, 15.199], [2.967, 1.622, 6.058], [2.766, 3.223, 5.748], [8.082, 9.222, 9.026], [2.188, 3.916, 8.116], [7.898, 7.957, 9.994], [5.831, 9.279, 16.462], [8.873, 7.211, 5.499], [7.969, 4.474, 8.493], [9.904, 9.843, 5.487], [2.728, 4.519, 6.701], [9.127, 6.926, 14.269], [0.227, 0.651, 6.028], [0.451, 7.987, 6.869], [4.494, 1.259, 5.565], [8.756, 1.775, 11.451], [9.172, 10.238, 9.728], [8.116, 4.153, 10.067], [2.624, 8.317, 9.483], [1.656, 1.722, 9.931], [3.929, 9.783, 12.553], [8.563, 2.838, 6.106], [3.338, 2.043, 12.143], [8.208, 5.837, 6.076], [6.714, 1.984, 10.018], [2.876, 1.287, 7.653], [2.557, 4.156, 10.5], [8.455, 3.114, 7.719], [5.592, 3.574, 5.971], [9.273, 4.702, 12.615], [9.53, 8.482, 6.315], [0.432, 0.506, 7.644], [6.58, 5.996, 6.028], [1.726, 0.815, 5.366], [0.993, 5.832, 12.336], [4.114, 5.325, 6.962], [0.811, 6.047, 8.655], [7.326, 1.817, 5.69], [7.53, 8.256, 11.552], [9.681, 10.34, 14.397], [2.176, 2.684, 11.185], [4.697, 9.499, 11.115], [1.43, 6.865, 7.403], [7.611, 2.882, 10.973], [1.761, 5.754, 6.252], [8.378, 5.87, 13.335], [0.097, 4.385, 10.247], [8.563, 4.352, 5.42], [1.06, 8.367, 13.076], [5.712, 1.647, 7.804], [4.093, 8.4, 10.118], [5.797, 2.002, 6.233], [6.026, 8.81, 11.722], [2.737, 7.598, 8.033], [9.898, 2.016, 5.724], [8.169, 3.483, 21.749], [9.643, 10.482, 23.133], [7.021, 6.265, 16.79], [9.644, 3.482, 23.134], [1.805, 8.732, 22.03], [6.894, 8.712, 19.928], [0.438, 5.23, 23.501], [2.918, 6.982, 21.746], [5.524, 3.796, 15.053], [5.639, 6.984, 21.552], [8.497, 1.734, 23.562], [3.246, 5.232, 23.56], [8.167, 6.985, 21.75], [4.098, 5.17, 16.524], [7.929, 0.533, 14.872], [2.598, 9.825, 18.951], [0.438, 8.733, 23.504], [9.416, 5.268, 16.401], [5.638, 10.482, 21.552], [5.696, 10.207, 19.534], [2.276, 3.697, 17.985], [8.306, 5.176, 18.34], [0.392, 3.482, 21.546], [5.686, 1.732, 23.509], [2.92, 3.482, 21.745], [8.498, 8.734, 23.562], [4.392, 3.481, 23.136], [8.18, 1.307, 16.659], [7.056, 1.734, 22.037], [3.245, 1.733, 23.559], [6.912, 5.572, 19.698], [4.164, 8.852, 19.692], [7.057, 5.233, 22.036], [5.891, 10.658, 17.391], [5.568, 7.082, 19.38], [0.544, 3.621, 19.479], [0.389, 10.481, 21.547], [9.69, 5.182, 19.814], [0.39, 6.983, 21.547], [8.499, 5.235, 23.561], [6.639, 2.039, 17.828], [7.054, 8.734, 22.039], [1.808, 5.231, 22.03], [2.234, 0.97, 17.4], [0.325, 6.861, 19.456], [4.032, 7.988, 14.049], [4.631, 2.648, 17.584], [4.389, 10.482, 23.137], [1.651, 5.294, 19.861], [6.834, 1.499, 19.673], [8.298, 2.513, 14.467], [4.056, 1.022, 13.66], [1.806, 1.733, 22.03], [9.643, 6.983, 23.133], [9.187, 7.118, 18.24], [5.687, 5.232, 23.506], [3.294, 2.235, 15.174], [4.39, 6.981, 23.136], [5.642, 3.482, 21.552], [8.851, 7.323, 16.169], [0.451, 2.448, 15.707], [2.658, 8.946, 17.252], [3.245, 8.732, 23.558], [1.315, 8.626, 19.822], [0.438, 1.733, 23.501], [9.563, 3.251, 18.212], [2.588, 7.288, 15.111], [1.715, 1.925, 19.797], [9.274, 3.255, 16.154], [2.917, 10.483, 21.746], [8.166, 10.483, 21.749], [5.686, 8.732, 23.511], [5.441, 6.816, 14.584], [3.974, 0.892, 19.35], [7.342, 5.014, 14.26], [0.6, 9.993, 13.456], [3.307, 7.086, 12.465], [4.146, 3.471, 16.089], [1.569, 6.461, 17.678], [5.504, 8.177, 17.559], [4.12, 5.903, 19.138], [0.977, 3.112, 12.251], [0.077, 8.334, 16.191], [2.976, 5.372, 18.025], [6.033, 1.36, 14.008], [1.962, 0.228, 14.363], [1.796, 1.414, 15.739], [1.674, 7.768, 16.474], [7.287, 3.763, 17.188], [5.933, 5.512, 15.617], [6.788, 3.227, 13.877], [3.057, 2.14, 18.491], [6.729, 3.395, 12.178], [7.361, 9.133, 15.784]]}, "run_times": ["melt and quench of 2 cells with the learned potential PET-MAD, 64 runs (166 atoms): 2,075 to 5,449 s each on 4 vCPUs (AMD EPYC, Intel Xeon).", "r²SCAN relaxation, 128 runs (166 atoms): 101 to 726 s each on 16 vCPUs (AMD EPYC, Intel Xeon).", "HSE06 single point, 4 runs (166 atoms): 355 to 490 s each on 16 vCPUs (AMD EPYC)."]}